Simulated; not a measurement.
{"formula": "La2Sc4Ge3O2", "space_group": "I4/mmm", "property": "optical response and colour of a metal", "method": {"name": "r²SCAN", "program": "our DFT code", "known_error": "In our tests on 21 metals, its reflectance near 633 nm missed the measured one by 4 percentage points in the median, but by 19 to 28 in copper, TiN and AuAl₂, and in an earlier test by 38 in VN."}, "notes": ["The spectrum is that of independent particles, without local fields or spin–orbit coupling. The free electrons' damping isn't calculated, but taken as 0.1 eV. The transitions between bands are smeared by 0.1 eV, and their lifetimes, which would smooth peaks and dips, are left out.", "A reflectance is a flat surface's at normal incidence, and the colour is that of its mirror reflection in daylight. They and ε are means over polarisations. The film is free-standing and has that mean ε, and the sunlight is AM1.5G. The sphere is far smaller than the wavelength, and a value for a range is a mean over photon energy.", "These are the figures of the magnetic order that is given, and can change much with that order. The plasma energy and colour can be far off if the moments are false. r²SCAN misplaces the f levels of La, so the transitions from or to them are unreliable.", "The lowest plasmon is taken as the first energy at which ε₁ rises through zero with an ε₂ under 2, or under 5 if that zero is sharp. The strongest peak of energy loss can lie far higher. Over 8 eV ε₁ often grazes zero, so the plasmon can be many eV wide, and another zero could have counted. Its energy hasn't been tested against measurement.", "The remaining notes are on the crystal's structure and ground state.", "r²SCAN can give a metal moments that are too large, or that the real one lacks, and can choose the wrong order."], "structure": {"cell": {"a": 4.318, "c": 23.801}, "sites": [["La", "4e", 0, 0, 0.3046], ["Sc", "8g", 0, 0.5, 0.0763], ["Ge", "2a", 0, 0, 0], ["Ge", "4e", 0, 0, 0.1613], ["O", "4e", 0, 0, 0.4161]], "relaxed_in": "r²SCAN", "starting_structure": "a calculated one from the Alexandria database"}, "values": {"unscreened_plasma_energy_of_free_electrons_eV": 1.94, "least_unscreened_plasma_energy_over_polarisations_eV": 1.26, "polarisation_of_plasmon_and_onset": "across c", "lowest_plasmon_eV": 14.3, "interband_onset_eV": null, "reflectance_percent": {"450 nm": 39, "550 nm": 41, "633 nm": 39, "650 nm": 39}, "permittivity_at_633_nm": {"ε1": 8.1, "ε2": 12}, "interband_ε2": {"0.5 eV": 25, "0.75 eV": 18, "1 eV": 14, "1.25 eV": 14, "1.5 eV": 13, "2 eV": 12, "3 eV": 11, "5 eV": 7.6}, "colour_CIELAB": {"L*": 70, "a*": -1, "b*": 2, "C*": 2}, "sunlight_absorbed_by_an_opaque_piece_percent": 58, "daylight_through_a_10_nm_film_percent": 33, "width_of_hyperbolic_range_eV": 0.0, "absorption_of_a_small_sphere_in_water_um2_per_um3": {"400 to 700 nm": 14, "700 to 1350 nm": 6.2}, "mean_interband_ε2_from_800_to_2500_nm": 16}, "ground_state": {"method": "r²SCAN", "program": "our DFT code", "energy_above_hull_meV_per_atom": 27, "magnetic_order": "ferromagnetic", "kind_of_order_is_decided_in_this_method": false}, "repeats": [{"of": "a metal's optical spectrum", "report": ["Where the record gives no value, any figure that this repeat has for it isn't a value either.", "Optical spectrum by independent particles, in VASP with r²SCAN, on the structure that r²SCAN relaxed in our DFT code, without local fields or spin–orbit coupling. It takes from our DFT code what the highest bands add to ε₁. The free electrons' damping isn't calculated, but taken as 0.1 eV. VASP smears the transitions by 0.25 eV, against 0.1 in our DFT code, so more of the lowest ones' absorption can show at 0.5 eV.", "The free electrons' plasma energy is 1.94 eV (2.2 across c and 1.2 along c). The plasmon is given for light polarised across c, where the crystal conducts best. That polarisation's ε₁ first rises through zero at 0.53 eV, but with an ε₂ of 28 that is too damped to count as a plasmon. The lowest zero that is sharp, or has little loss, is the plasmon at 14.32 eV.", "The transitions between bands give a mean ε₂ of 26 at 0.5 eV, 15 at 1 eV, 12 at 2 eV, 11 at 3 eV and 7.5 at 5 eV. For light polarised across c, their ε₂ is already over 1 at 0.3 eV, the lowest energy that is looked at, so no onset is given. A clear window, in which it stays under 1 just above the plasmon, is looked for only where the plasmon lies under 5 eV.", "At 633 nm (1.96 eV) the mean ε is 7.4 + 12i, which carries no surface plasmon at this wavelength, so that the quality −ε₁/ε₂ counts as 0, and a flat surface reflects 40%, as a mean over polarisations. By axis it reflects 41% across c and 38% along c, a contrast of 3 points.", "It reflects 39% at 450 nm, 41% at 550 nm and 40% at 650 nm. In daylight that is a lightness L* of 70, with a* = −1 (red is positive and green negative) and b* = 1 (yellow is positive and blue negative), for a chroma of 2.", "An opaque piece absorbs 58% of sunlight (AM1.5G), and a free film 10 nm thick, with its ε averaged over directions, would pass 34% of daylight.", "A sphere of it in water, far smaller than the wavelength, has a cross-section for absorption, in μm² for each μm³, of 14 from 400 to 700 nm and 6.2 from 700 to 1350 nm, as means over photon energy. It has no strong, clear peak between 0.5 and 5 eV, but rises to 52 by 5 eV. The sphere's plasmon needs ε₁ near −3.5 and a small ε₂.", "From 800 to 2500 nm the transitions between bands give a mean ε₂ of 16. Within that range their ε₂ is 26 at 0.5 eV, 18 at 0.75 eV, 15 at 1 eV, 14 at 1.25 eV and 13 at 1.5 eV.", "From 5.26 eV to 5.71 eV, ε₁ is negative for one polarisation and positive for another, and that is the widest of several such stretches. But to count as hyperbolic it has to be larger in size than ε₂ in both, and no such range is 0.05 eV wide. Within that stretch it comes nearest at 5.40 eV, where ε is 1.0 + 7.5i across c and −1.3 + 9.6i along c.", "These values are from the mean of the spectra on several k-meshes, whose plasma energies are 1.9, 2.0 and 2.0 eV."]}], "notes_on_the_results": {"notes": ["The free electrons' plasma energy is 1.94 eV (2.2 across c and 1.3 along c). The plasmon is given for light polarised across c, where the crystal conducts best. That polarisation's ε₁ first rises through zero at 0.58 eV, but with an ε₂ of 24 that is too damped to count as a plasmon. The lowest zero that is sharp, or has little loss, is the plasmon at 14.30 eV.", "For light polarised across c, the ε₂ of the transitions between bands is already over 1 at 0.3 eV, the lowest energy that is looked at, so no onset is given. A clear window, in which it stays under 1 just above the plasmon, is looked for only where the plasmon lies under 5 eV.", "At 633 nm, depending on the polarisation, it reflects 40% across c and 37% along c, a contrast of 3 points.", "The absorption of a small sphere of it in water has no strong, clear peak between 0.5 and 5 eV, but rises to 52 μm² per μm³ by 5 eV. The sphere's plasmon needs ε₁ near −3.5 and a small ε₂.", "From 5.28 eV to 5.71 eV, ε₁ is negative for one polarisation and positive for another, and that is the widest of several such stretches. But to count as hyperbolic it has to be larger in size than ε₂ in both, and no such range is 0.05 eV wide. Within that stretch it comes nearest at 5.38 eV, where ε is 1.1 + 7.5i across c and −1.7 + 10i along c."]}, "run_times": {"this_property": ["Our DFT code, r²SCAN single point with independent-particle optics (11 atoms, 512 k-points, 172 bands, k·p interpolation between the k-points, spin-polarised): 69 s on 16 vCPUs (AMD EPYC)."]}}